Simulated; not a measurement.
{"formula": "LaY4Ag5", "space_group": "P4/mmm", "property": "optical response and colour of a metal", "method": {"name": "r²SCAN", "program": "dft", "known_error": "In our tests on 21 metals, its reflectance near 633 nm missed the measured one by 4 percentage points in the median, but by 19 to 28 in copper, TiN and AuAl₂, and in an earlier test by 38 in VN."}, "notes": ["The spectrum is that of independent particles, without local fields or spin–orbit coupling. The free electrons' damping isn't calculated, but taken as 0.1 eV. The transitions between bands are smeared by 0.1 eV, and their lifetimes, which would smooth peaks and dips, are left out.", "A reflectance is a flat surface's at normal incidence, and the colour is that of its mirror reflection in daylight. They and ε are means over polarisations. The film is free-standing and has that mean ε, and the sunlight is AM1.5G. The sphere is far smaller than the wavelength, and a value for a range is a mean over photon energy. The dip is the lowest clear local minimum from 390 to 750 nm, and its place is only rough.", "r²SCAN puts the filled d bands of Ag too high, so any transitions from them begin too low, in a true metal by some tenths of an eV. r²SCAN misplaces the f levels of La, so the transitions from or to them are unreliable.", "The lowest plasmon is taken as the first energy at which ε₁ rises through zero with an ε₂ under 2, or under 5 if that zero is sharp. The strongest peak of energy loss can lie far higher. Over 8 eV ε₁ often grazes zero, so the plasmon can be many eV wide, and another zero could have counted. Its energy hasn't been tested against measurement."], "structure": {"cell": {"a": 3.651, "c": 18.421}, "sites": [["La", "1a", 0, 0, 0], ["Y", "2g", 0, 0, 0.2071], ["Y", "2g", 0, 0, 0.4024], ["Ag", "1d", 0.5, 0.5, 0.5], ["Ag", "2h", 0.5, 0.5, 0.1146], ["Ag", "2h", 0.5, 0.5, 0.3042]], "relaxed_in": "r²SCAN", "starting_structure": "a calculated one from the Open Quantum Materials Database"}, "values": {"unscreened_plasma_energy_of_free_electrons_eV": 4.55, "least_unscreened_plasma_energy_over_polarisations_eV": 3.63, "polarisation_of_plasmon_and_onset": "across c", "lowest_plasmon_eV": 11.3, "interband_onset_eV": null, "reflectance_percent": {"450 nm": 42, "550 nm": 39, "633 nm": 53, "650 nm": 55}, "permittivity_at_633_nm": {"ε1": -4.1, "ε2": 7.1}, "dip_in_reflectance": {"wavelength_nm": 520, "reflectance_percent": 37}, "interband_ε2": {"0.5 eV": 60, "0.75 eV": 47, "1 eV": 28, "1.25 eV": 12, "1.5 eV": 8.4, "2 eV": 6.8, "3 eV": 6.4, "5 eV": 5.6}, "plasmonic_quality_−ε1/ε2_at_633_nm": 0.58, "colour_CIELAB": {"L*": 71, "a*": 10, "b*": 1, "C*": 10}, "sunlight_absorbed_by_an_opaque_piece_percent": 39, "daylight_through_a_10_nm_film_percent": 50, "width_of_hyperbolic_range_eV": 0.0, "absorption_of_a_small_sphere_in_water_um2_per_um3": {"400 to 700 nm": 31, "700 to 1350 nm": 7.5}, "mean_interband_ε2_from_800_to_2500_nm": 29}, "ground_state": {"method": "r²SCAN", "program": "dft", "energy_above_hull_meV_per_atom": 3, "magnetic_order": "none"}, "notes_on_the_results": {"notes": ["The free electrons' plasma energy is 4.55 eV (4.9 across c and 3.6 along c). The plasmon is given for light polarised across c, where the crystal conducts best. That polarisation's ε₁ first rises through zero at 2.36 eV, but with an ε₂ of 7.3 that is too damped to count as a plasmon. The lowest zero that is sharp, or has little loss, is the plasmon at 11.30 eV.", "Up to 8 eV, the mean ε₂ of the transitions between bands has local peaks of 9.0 at 2.6 eV and 7.0 at 6.0 eV. For light polarised across c, the ε₂ of the transitions between bands is already over 1 at 0.3 eV, the lowest energy that is looked at, so no onset is given. A clear window, in which it stays under 1 just above the plasmon, is looked for only where the plasmon lies under 5 eV.", "Between 0.5 and 5 eV, a small sphere of it in water absorbs with its most prominent peak at 2.14 eV, where its cross-section for each volume is 32 μm² per μm³ and ε is −2.2 + 6.6i. By 5 eV that cross-section has risen further, to 61. The sphere's plasmon needs ε₁ near −3.5 and a small ε₂.", "From 5.98 eV to 6.12 eV, ε₁ is negative for one polarisation and positive for another, and that is the widest of several such stretches. But to count as hyperbolic it has to be larger in size than ε₂ in both, and no such range is 0.05 eV wide. Within that stretch it comes nearest at 6.04 eV, where ε is −0.35 + 7.2i across c and 0.32 + 6.6i along c."]}, "run_times": {"this_property": ["r²SCAN single point with independent-particle optics (10 atoms, 288 k-points, 180 bands, k·p interpolation between the k-points): 2.5 min on 4 vCPUs (AMD EPYC)."]}}